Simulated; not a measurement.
{"formula": "YPO4", "space_group": "I4_1/amd", "property": "a first look at the phonon spectrum and its stability", "method": {"name": "harmonic phonons in a learned potential, starting from the crystal as relaxed in r²SCAN", "program": "the learned potential PET-MAD", "settings": {"potential": "PET-MAD"}, "run_in": "PET-MAD", "by_quantity": ["standard entropy: PET-MAD, harmonic, on a structure that the potential relaxed and DFT didn't, at 298 K", "heat capacity: PET-MAD, harmonic, at constant volume, on a structure that the potential relaxed and DFT didn't, at 298 K", "highest phonon at Γ without LO–TO splitting: PET-MAD, harmonic, on a structure that the potential relaxed and DFT didn't"], "in_general": "The potential, and not DFT, relaxes the crystal. Force constants come from moving each atom in a supercell. A potential has no electric fields or spins, so the LO–TO splitting is missing. In PET-MAD, 14 of 217 non-magnetic crystals known at room temperature have imaginary modes, and nine in ten of the stable ones' entropies lie within 8% of measured ones (CRC Handbook; Robie and Hemingway, 1995). The potential gives the forces, and no DFT is run. Our own scripts relax the crystal, and find the force constants and frequencies at the calculated wavevectors. phonopy interpolates, and the scripts sum over its modes."}, "notes": ["Harmonic phonons in the learned potential PET-MAD, which learned r²SCAN, from moving each atom in a supercell at least 11 Å across. The potential itself relaxed the crystal, to 11.96 Å³ per atom, and every value here is for that structure, which DFT didn't relax. The potential has no electric fields, so a polar insulator's LO–TO splitting is missing, and the top of its spectrum may be too low.", "Dispersion: every mode's frequency in cm⁻¹ along three lines from Γ, in the reciprocal axes of the conventional cell, up to the wave that doubles the primitive cell. A point with * is interpolated."], "structure": {"origin_choice": 2, "cell": {"a": 6.904, "c": 6.026}, "sites": [["Y", "4a", 0, 0.75, 0.125], ["P", "4b", 0, 0.25, 0.375], ["O", "16h", 0, 0.0754, 0.2157]], "relaxed_in": "r²SCAN", "starting_structure": "a measured one from the Crystallography Open Database"}, "values": {"has_no_imaginary_phonon_by_a_learned_potential": true, "lowest_optical_phonon_at_Γ_(negative_if_imaginary)_by_a_learned_potential_in_cm⁻¹": 111, "highest_phonon_at_Γ_without_the_LO_shift_by_a_learned_potential_in_cm⁻¹": 1019, "lowest_phonon_among_the_waves_that_double_the_cell_(negative_if_imaginary)_by_a_learned_potential_in_cm⁻¹": 69, "most_imaginary_phonon_(negative_or_0_if_there_is_none)_by_a_learned_potential_in_cm⁻¹": 0, "top_of_the_phonon_spectrum_by_a_learned_potential_in_cm⁻¹": 1110, "mean_phonon_frequency_by_a_learned_potential_in_cm⁻¹": 466, "ratio_of_the_lowest_phonon_gap's_upper_edge_to_its_lower_(1_if_there_is_no_gap)_by_a_learned_potential": 1.05, "zero-point_energy_by_a_learned_potential_in_meV_per_atom": 86.6, "vibrational_entropy_at_298_K_by_a_learned_potential_in_J/(K·mol_of_atoms)": 16.0, "harmonic_heat_capacity_at_298_K_by_a_learned_potential_in_J/(K·mol_of_atoms)": 16.8}, "notes_on_the_results": {"notes": ["Stability: no mode is imaginary at the wavevectors that were calculated, and the interpolation finds none between them, though it can miss a weak instability to a uniform strain.", "At Γ the optical modes are at 111, 149 (×2), 180, 204 (×2), 215 (×2), 221, 289 (×2), 300, 306, 315, 328 (×2), 396, 465, 487 (×2), 530, 543 (×2), 599, 621, 940, 948 (×2), 954, 973 (×2), 1013 and 1019 cm⁻¹. The whole spectrum's top is 1110 cm⁻¹.", "On the zone's boundary, where a wave doubles the cell, the lowest mode at each point is 69 cm⁻¹ at q = (0, 0, 1), 101 cm⁻¹ at q = (1/2, 0, 1/2) and 125 cm⁻¹ at q = (1/2, 1/2, 0). The softest has 60% of its kinetic energy on Y, 26% on O and 14% on P, and moves the atoms mostly perpendicular to c. Y moves furthest. Here q is in the reciprocal axes of the conventional cell.", "Branches, with each element's share of their kinetic energy: 12 from 0 to 258 cm⁻¹ (47% O, 43% Y, 10% P); 8 from 270 to 396 cm⁻¹ (80% O, 10% Y, 10% P); 6 from 463 to 552 cm⁻¹ (83% O, 16% P); 2 from 599 to 646 cm⁻¹ (73% O, 26% P); 8 from 932 to 1110 cm⁻¹ (69% O, 31% P). The widest gap between them spans 286 cm⁻¹. The lowest gap runs from 258 to 270 cm⁻¹, and the frequency of its upper edge is 1.05 times that of its lower edge.", "The mean frequency is 466 cm⁻¹. By element it is 195 for Y, 620 for P and 495 for O. At 298 K the root-mean-square displacement along one axis, averaged over all directions, is 0.063 Å for Y, 0.061 Å for P and 0.084 Å for O.", "The zero-point energy is 86.6 meV per atom, and the vibrational free energy, with it, is 65 meV per atom at 298 K, −8 at 600 K and −157 at 1000 K. At 298 K the entropy is 16.0 and the heat capacity at constant volume 16.8 J/(K·mol of atoms), which is 67% of 3R. These leave out anharmonicity, thermal expansion and any part of the electrons or spins.", "Along (ζ, 0, 0), ζ = 0: 0 (×3), 111, 149 (×2), 180, 204 (×2), 215 (×2), 221, 289 (×2), 300, 306, 315, 328 (×2), 396, 465, 487 (×2), 530, 543 (×2), 599, 621, 940, 948 (×2), 954, 973 (×2), 1013, 1019; ζ = 1/2*: 60, 106, 151 (×2), 169, 170, 178, 178, 205, 211, 216, 226, 282, 291, 291, 307, 315, 318, 337, 373, 487, 487, 512, 518, 527, 548, 610, 619, 934, 937, 947, 983, 984, 992, 1032, 1035; ζ = 1: 69 (×2), 143 (×2), 193 (×2), 201 (×2), 204 (×2), 206 (×2), 294 (×2), 301 (×2), 311 (×2), 345 (×2), 485 (×2), 503 (×2), 552 (×2), 616 (×2), 938 (×2), 941 (×2), 990 (×2), 1056 (×2).", "Along (ζ, ζ, 0), ζ = 0: as above; ζ = 1/4*: 79, 86, 113, 129, 158, 160, 176, 203, 204, 206, 219, 236, 280, 285, 297, 310, 310, 324, 335, 384, 477, 496, 504, 522, 529, 543, 606, 620, 935, 936, 951, 969, 993, 1005, 1015, 1019; ζ = 1/2: 125 (×2), 146 (×2), 176 (×2), 186 (×2), 199 (×2), 220 (×2), 292 (×2), 302 (×2), 309 (×2), 356 (×2), 502 (×2), 511 (×2), 531 (×2), 615 (×2), 938 (×2), 960 (×2), 1018 (×2), 1025 (×2).", "Along (0, 0, ζ), ζ = 0: as above; ζ = 1/2*: 90 (×2), 128 (×2), 143, 167 (×2), 204, 219, 228, 236 (×2), 287, 293, 299 (×2), 325, 331 (×2), 373, 468, 492 (×2), 502, 539 (×2), 618, 646, 938, 942, 949 (×2), 972 (×2), 1000, 1104; ζ = 1: 69 (×2), 143 (×2), 193 (×2), 201 (×2), 204 (×2), 206 (×2), 294 (×2), 301 (×2), 311 (×2), 345 (×2), 485 (×2), 503 (×2), 552 (×2), 616 (×2), 938 (×2), 941 (×2), 990 (×2), 1056 (×2)."]}, "run_times": {"this_calculation": ["The learned potential PET-MAD, relaxation, and finite-displacement phonons in a supercell (96 atoms, 72 displacements): 43 s on 4 vCPUs (AMD EPYC).", "phonopy, phonon spectrum and thermal properties from given force constants (12 atoms): 1 s on 4 vCPUs (AMD EPYC).", "phonopy, phonon dispersion from given force constants (12 atoms): 1 s on 4 vCPUs (AMD EPYC).", "Together these used 3.0 vCPU-minutes."]}}